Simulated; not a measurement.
{"formula": "Nb2CrFe", "space_group": "P4/mmm", "property": "orbital make-up of the electronic states", "method": {"name": "r²SCAN, with Löwdin's projections of the states", "program": "our DFT code", "known_error": "In our tests on 61 crystals, our DFT code and VASP agreed within 0.05 eV on a centre and 1 point on a share nine times in ten, but another choice of orbitals often changes a share by 10 to 60% of itself, and typically moves a centre by 0.1 eV, or by 0.3 for an early metal's d and 0.7 for a metal's p."}, "notes": ["Our DFT code projects the states on free atoms' orbitals, made orthogonal by Löwdin's method, and our own script averages over energy, so counts and shares are approximate.", "A shell's centre is the mean energy of the middle 80% of its filled states, over all its element's atoms, and its marks are the means around their 10% and 90% points. Its count includes its share of the bonds, so a formally empty shell has one too.", "Energies are from the Fermi level, and states are counted down to −12 eV, or −17 for Nb 4d and Cr 3d. A shell may have gaps between its marks, so its centre is a mean and needn't be a level. Weight in a distant band can pull a mark far out, and the centre too.", "Densities of states are of both spins, and are converged to about 5%, except beside narrow peaks and in dips. Those at the Fermi level are averaged over about 0.1 eV, so beside a steep edge they take in its tail.", "The rest of the states lies in shells that aren't named, such as most elements' outer s, or in no orbital, as between the atoms. Most metals' empty p shells aren't projected on, so their neighbours' counts and shares take in part of that weight.", "The remaining notes are on the crystal's structure and ground state.", "r²SCAN puts the magnetic metals Cr, Fe and Co too low in energy beside many of their compounds, so one that has been made can seem unstable, most of all where that element is among its competing phases.", "r²SCAN can give a metal moments that are too large, or that the real one lacks, and can choose the wrong order."], "structure": {"cell": {"a": 4.35, "c": 3.101}, "sites": [["Nb", "2e", 0, 0.5, 0.5], ["Cr", "1a", 0, 0, 0], ["Fe", "1c", 0.5, 0.5, 0]], "relaxed_in": "r²SCAN", "starting_structure": "a calculated one from the Alexandria database"}, "values": {"filled_shells": {"Nb 4d": {"electrons_per_atom": 4.3, "centre_eV": -2.38, "lower_mark_eV": -4.1, "upper_mark_eV": -0.7}, "Cr 3d": {"electrons_per_atom": 5.2, "centre_eV": -1.61, "lower_mark_eV": -3.4, "upper_mark_eV": -0.5}, "Fe 3d": {"electrons_per_atom": 6.8, "centre_eV": -2.13, "lower_mark_eV": -3.6, "upper_mark_eV": -0.6}}, "states_at_the_fermi_level_per_eV_per_atom": 0.63, "mean_states_per_eV_per_atom_in_ranges_from_the_fermi_level": {"−1.5 to 0 eV": 1.32, "−0.3 to 0 eV": 0.77, "0 to 0.3 eV": 0.67, "0 to 1.5 eV": 0.72}, "shares_at_the_fermi_level_percent": {"Nb 4d": 39, "Fe 3d": 26, "Cr 3d": 21, "the rest": 15}, "states_at_the_fermi_level_per_eV_per_atom_of_its_element": {"Nb 4d": 0.48, "Cr 3d": 0.52, "Fe 3d": 0.64}}, "ground_state": {"method": "r²SCAN", "program": "our DFT code", "energy_above_hull_meV_per_atom": 124, "magnetic_order": "ferromagnetic"}, "notes_on_the_results": {"notes": ["Within 1.5 eV of the Fermi level the density of states, per eV and atom and averaged over about 0.1 eV, is highest (1.83) at −1.05 eV. Within 1.5 eV of the Fermi level it is lowest (0.50) at +0.75 eV."]}, "run_times": {"this_property": ["Our DFT code, r²SCAN single point with density of states (4 atoms, 704 k-points, 4,725-point k-mesh for the density of states, spin-polarised): 83 s on 4 vCPUs (Intel Xeon)."]}}